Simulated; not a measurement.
{"formula": "CdC7H2O6·3H2O", "space_group": "P1", "property": "piezoelectric response", "method": {"name": "r²SCAN, from the Berry phases and stresses of strained cells, the Born charges and the vibrations at Γ, at 0 K", "program": "dft", "known_error": "In our tests of r²SCAN on three crystals like wurtzite, d₃₃ was 2 to 20% from the measured one, and a soft crystal's coefficients, or those whose electrons' and atoms' parts largely cancel, can be much further off."}, "notes": ["The H nuclei's zero-point motion is left out, and can change the response greatly where a hydrogen bond is short or a group of atoms turns easily.", "The coefficients are the independent ones of one domain, in Voigt's notation, with x along a and y in the plane of a and b. e is for a held strain, and d for a free crystal. Both change sign in the inverted crystal.", "The remaining notes are on the crystal's structure and ground state.", "The gap in r²SCAN is typically 20 to 30% too narrow, by our tests."], "values": {"largest_longitudinal_e_C_per_m2": 0.44, "largest_longitudinal_d_pC_per_N": 16.5, "largest_shear_d_pC_per_N": 30.8, "size_of_hydrostatic_d_pC_per_N": 6.1, "largest_longitudinal_g_mV_m_per_N": 341, "largest_thickness_coupling_k2_percent": 6.4, "largest_shear_thickness_coupling_k2_percent": 8.7, "largest_clamped_film_e31f_C_per_m2": 0.72, "largest_harvesting_figure_GPa": 8.3, "e_C_per_m2": {"e11": 0.31, "e12": 0.06, "e13": 0.09, "e14": 0.02, "e15": 0.11, "e16": -0.01, "e21": 0.06, "e22": 0.09, "e23": -0.07, "e24": 0.04, "e25": -0.03, "e26": -0.01, "e31": 0.42, "e32": 0.22, "e33": -0.1, "e34": 0.09, "e35": -0.1, "e36": -0.21}, "d_pC_per_N": {"d11": 11.6, "d12": -2.4, "d13": -3.8, "d14": 7.2, "d15": 7.0, "d16": 9.3, "d21": 2.5, "d22": 4.3, "d23": -5.0, "d24": 6.2, "d25": 1.1, "d26": 3.0, "d31": 11.7, "d32": 0.8, "d33": -10.3, "d34": 14.3, "d35": -3.2, "d36": -1.1}}, "structure": {"cell": {"a": 5.35, "b": 6.273, "c": 8.14, "alpha": 97.94, "beta": 105.17, "gamma": 110.21}, "sites": [["Cd", "1a", -0.007, -0.0023, -0.0055], ["H", "1a", 0.0272, 0.4537, 0.5023], ["H", "1a", 0.0797, 0.4461, 0.9478], ["H", "1a", 0.3439, 0.1763, 0.7416], ["H", "1a", 0.3877, 0.1772, 0.559], ["H", "1a", 0.3712, 0.755, 0.8259], ["H", "1a", 0.4959, 0.5662, 0.7884], ["H", "1a", 0.6671, 0.9651, 0.5878], ["H", "1a", 0.7989, 0.292, 0.7973], ["C", "1a", 0.2953, 0.8219, 0.2544], ["C", "1a", 0.5007, 0.724, 0.3416], ["C", "1a", 0.6772, 0.8168, 0.5097], ["C", "1a", 0.6815, 0.2567, 0.1595], ["C", "1a", 0.6944, 0.4524, 0.2962], ["C", "1a", 0.8804, 0.5347, 0.4622], ["C", "1a", 0.8811, 0.7252, 0.5816], ["O", "1a", 0.0524, 0.8097, 0.7366], ["O", "1a", 0.1384, 0.7182, 0.097], ["O", "1a", 0.3001, 1.0039, 0.3409], ["O", "1a", 0.4566, 0.2694, 0.681], ["O", "1a", 0.4712, 0.1684, 0.0223], ["O", "1a", 0.504, 0.5416, 0.2355], ["O", "1a", 0.5422, 0.7238, 0.8559], ["O", "1a", 0.8911, 0.2033, 0.1984], ["O", "1a", 0.9878, 0.2983, 0.8562]], "relaxed_in": "r²SCAN", "starting_structure": "a measured one from the Crystallography Open Database"}, "ground_state": {"method": "r²SCAN", "program": "dft", "energy_above_hull_meV_per_atom": 148, "magnetic_order": "none"}, "notes_on_the_results": {"notes": ["Elastic constants, with the atoms free and no field: C₁₁ = 56.7, C₁₂ = 29.1, C₁₃ = 30.2, C₂₂ = 37.4, C₂₃ = 29.5, C₃₃ = 79.9, C₄₄ = 20.8, C₅₅ = 15.8 and C₆₆ = 22.3 GPa, among others.", "The longitudinal e is largest in size along (x, y, z) = (0.93, −0.09, 0.36), at +0.44 C/m². Of that, 0.00 comes from the electrons with the atoms held, and +0.44 from the atoms' shifts.", "A plate's most nearly longitudinal thickness vibration has a coupling k² of up to 6.4%, with the plate's normal along (x, y, z) = (0.88, 0.46, 0.10). Along it, the static permittivity with the cell held is 4.5, and the stiffness against stretching is 29 GPa. A shear thickness vibration's k² is up to 8.7%, with the normal along (x, y, z) = (−0.31, 0.26, 0.91). Its motion is along (x, y, z) = (0.86, −0.33, 0.39), with an e of 0.32 C/m² in size and a stiffness at zero field of 18.8 GPa. The static permittivity along that normal is 6.3.", "In a film that its substrate holds in the plane, the transverse coefficient e₃₁,f, which is the charge on its faces for a stretch in the plane, is up to 0.72 C/m² in size, with the film's normal along (x, y, z) = (0.20, 0.15, 0.97). With that normal, e₃₁,f is +0.72 C/m² for a stretch along (x, y, z) = (0.86, −0.50, −0.10), against +0.10 for one across that. Of the +0.72, +0.04 comes from the electrons with the atoms held, and +0.68 from the atoms' shifts. The harvesting figure e₃₁,f²/ε is up to 8.3 GPa, with the normal along (x, y, z) = (0.20, 0.14, 0.97), where the film's relative permittivity is 7.0.", "In size, the largest longitudinal d is 16.5 pC/N, along (x, y, z) = (0.91, 0.30, 0.28). The largest voltage coefficient g of a plate with electrodes on its faces, which is d over the free crystal's permittivity, both along its normal, is 341 mV m/N, along (x, y, z) = (0.92, 0.34, 0.19). The largest shear coefficient of any cut is 30.8 pC/N in size, with the field along (x, y, z) = (0.65, 0.00, 0.76), and the shear in a plane that contains the field. The hydrostatic coefficient, which is the polarisation that an equal pressure on all sides gives, is 6.1 pC/N in size."]}, "run_times": {"this_property": ["r²SCAN DFPT Γ-point phonons, permittivity and Born charges with their ground state (25 atoms, 48 k-points, further k-points of its own for the field's response): 58 s on 16 vCPUs (AMD EPYC).", "r²SCAN single point with Berry-phase polarisation, 13 runs (25 atoms, 60 k-points): 5 to 9 s each on 16 vCPUs, summing to 89 s.", "Together these used 39 vCPU-minutes."]}}